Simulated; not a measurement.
{"formula": "KPuF6", "space_group": "P-31c", "property": "refractive index and optical absorption", "method": {"name": "r²SCAN by independent particles, moved to HSE06's gap, without excitons, local fields, phonons or spin–orbit coupling", "program": "dft", "known_error": "We have no test on magnets, and in our tests on 54 other crystals with direct gaps over 1.2 eV, it missed the refractive index measured below the gap by 3% on average."}, "notes": ["Spin–orbit coupling, which is left out, splits a partly filled f shell, and may change the gap and this spectrum markedly.", "The onsets share the error of HSE06's gap. We have no test on such magnets, and in our tests on four magnetic dioxides of actinides HSE06 missed the measured gap by 0.3 eV on average.", "The remaining notes are on the crystal's structure and ground state.", "A partly filled 5f shell has several states in r²SCAN, and a calculation can end in one that is up to 0.1 eV per atom above the lowest, with another gap and another ranking of the magnetic orders.", "r²SCAN puts the filled 5f levels of plutonium too high and the empty ones too low, so the real gap may be much wider than r²SCAN's, as it was by 1.5 to 2 eV in our tests of three dioxides.", "r²SCAN can choose the wrong magnetic order, or give one to a crystal that really has none."], "caution": "Some of these results are doubtful; see the notes after them.", "values": {"refractive_index_at_long_wavelengths": 1.47, "electronic_permittivity": 2.15, "refractive_index_at_589_nm": 1.48, "refractive_index_at_589_nm_by_polarisation": {"across c": 1.47, "along c": 1.49}, "birefringence_at_long_wavelengths": 0.018, "birefringence_at_589_nm": 0.019, "abbe_number": 50, "onset_of_direct_absorption_at_1_per_μm_eV": 6.28, "onset_above_band_gap_eV": 2.44, "onset_of_direct_absorption_at_10_per_μm_eV": 6.42, "direct_absorption_at_589_nm_per_μm": 0, "efficiency_of_an_ideal_solar_cell_0.5_μm_thick_by_direct_absorption_percent": 0.0}, "structure": {"cell": {"a": 5.492, "c": 12.173}, "sites": [["K", "2c", "1/3", "2/3", 0.25], ["Pu", "2b", 0, 0, 0], ["F", "12i", 0.0023, 0.3031, 0.1007]], "relaxed_in": "r²SCAN", "starting_structure": "a calculated one from the Alexandria database"}, "ground_state": {"method": "r²SCAN", "program": "dft", "energy_above_hull_meV_per_atom": 0, "magnetic_order": "ferromagnetic", "kind_of_order_is_decided_in_this_method": false}, "notes_on_the_results": {"notes": ["Every transition is moved up by 2.18 eV, which makes the least direct gap 3.84 eV, as in HSE06. That is also its band gap.", "The transition across r²SCAN's least direct gap, at M, is forbidden or nearly so: its Kane energy 2|p|²/m is under 0.01 eV. No transition at that point up to 3.0 eV higher has a mean Kane energy of 1 eV.", "Direct absorption that is under 1 per μm, but can still matter in a thick piece, begins at the least direct gap of 3.84 eV.", "Some polarisation reaches 1 per μm at 5.70 eV, but from 5.76 to 6.27 eV none does, and only at 6.32 eV do they all. By axis, it is first reached at 5.70 eV across c and 6.32 eV along c. In between, the strongest absorption falls back to 0.01 per μm, at 6.14 eV.", "Up to 11 eV, the mean ε₂, smoothed by 0.1 eV, has 5 peaks, of which the lowest in energy and the most prominent are 0.83 at 6.5 eV, 4.1 at 7.7 eV, 4.4 at 8.6 eV and 2.8 at 9.6 eV.", "The shift exceeds the gap that it corrects, so the strength of the absorption near the edge is uncertain. Where that absorption is strong, the index is uncertain too, even at long wavelengths. In a magnet one shift for all transitions is crude, and those within an ion's own shell, which colour many such crystals, are missing. With Pu, spin–orbit coupling could lower the edge by anything from almost nothing to about 1.2 eV, and no value from this spectrum is corrected for that. If p, d or f levels of Pu form a band edge, spin–orbit coupling mixes them, which can brighten a weak or forbidden transition, though not one that parity forbids, and can shrink the spread between polarisations. r²SCAN misplaces the f levels of Pu, so the transitions from or to them are unreliable.", "A weaker band lies below the main absorption, and the onset at 1 per μm may be either's.", "The remaining notes are on the crystal's structure and ground state.", "The ground state's moments on plutonium are the spins alone, without the orbital moments that spin–orbit coupling brings. The real moments on plutonium, and their order, may be quite different, or they may vanish.", "The magnetic order is undecided, since the lowest states are too close to rank with confidence."]}, "run_times": {"this_property": ["HSE06 single point with band energies, 3 runs (16 atoms, 32 k-points, bands at 1 k-point, spin-polarised): 85 s to 37 min each on 16 vCPUs, summing to 55 min.", "PBEsol+U single point, 4 runs (16 atoms, 12 k-points, spin-polarised): 18 s to 1.8 min each on 4 vCPUs (Intel Xeon), summing to 3.0 min.", "PBEsol+U search for the lowest filling of the orbitals (16 atoms, 12 k-points, spin-polarised, light settings): 10 min on 4 vCPUs (Intel Xeon).", "HSE06 single point with band energies, with its SCF unconverged, 2 runs (16 atoms, 32 k-points, bands at 1 k-point, spin-polarised): 2.4 to 5.3 min each on 16 vCPUs.", "r²SCAN single point with independent-particle optics, 2 runs (16 atoms, 150 k-points, spin-polarised): 2.0 min (1 k-point for the optics, 50 empty bands) and 7.3 min (86 empty bands, k·p interpolation between the k-points) on 16 vCPUs (Intel Xeon).", "Together these used 20 vCPU-hours."]}}